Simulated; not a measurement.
{"formula": "CsK2AgI4", "space_group": "Cmcm", "property": "electric field gradients and quadrupole couplings", "method": {"name": "r²SCAN+rVV10", "program": "dft", "known_error": "In our tests on 74 crystals, 83 quadrupole couplings of various elements lay typically 10% from the measured ones, and within 25% four times in five, though small ones can be far off."}, "notes": ["The gradients are for atoms at rest. Vzz is the tensor's principal value of largest size. A coupling is the size of eQVzz/h, for the isotope's tabulated quadrupole moment Q (Stone, IAEA, INDC(NDS)-0833, 2021). A site's number counts its element's sites in the structure's order.", "Spin–orbit coupling is left out, which can move the gradients at and beside I. In our tests it moved some heavy elements' by next to nothing, and Bi's in Bi₂Se₃ by over half.", "The remaining notes are on the crystal's structure and ground state.", "r²SCAN+rVV10 puts Cu's and Ag's filled d levels too high, so such a compound's gap is typically 1 to 2 eV too narrow, and can close.", "With spin–orbit coupling a gap in r²SCAN+rVV10 is usually too narrow, so it needn't be nearer the real one than the gap without."], "values": {"sites": {"Cs": {"Vzz_1e21_V_per_m2": 0.15, "asymmetry": 0.7, "isotope": "133Cs", "quadrupole_coupling_size_MHz": 0.012, "highest_NQR_line_MHz": 0.003}, "K": {"Vzz_1e21_V_per_m2": 0.55, "asymmetry": 0.09, "isotope": "39K", "quadrupole_coupling_size_MHz": 0.805, "highest_NQR_line_MHz": 0.403}, "Ag": {"Vzz_1e21_V_per_m2": -1.0, "asymmetry": 0.26}, "I1": {"Vzz_1e21_V_per_m2": 1.54, "asymmetry": 0.2, "Vzz_axis": "at 63° to its shortest bond (to K)", "isotope": "127I", "quadrupole_coupling_size_MHz": 25.5, "highest_NQR_line_MHz": 7.6}, "I2": {"Vzz_1e21_V_per_m2": 22.8, "asymmetry": 0.72, "Vzz_axis": "along a", "isotope": "127I", "quadrupole_coupling_size_MHz": 379, "highest_NQR_line_MHz": 105}, "I3": {"Vzz_1e21_V_per_m2": 18.9, "asymmetry": 0.1, "Vzz_axis": "towards a neighbouring Ag", "isotope": "127I", "quadrupole_coupling_size_MHz": 314, "highest_NQR_line_MHz": 94.1}}}, "structure": {"cell": {"a": 4.879, "b": 16.592, "c": 17.07}, "sites": [["Cs", "4c", 0, 0.1105, 0.25], ["K", "8f", 0, 0.3681, 0.0558], ["Ag", "4c", 0, 0.8388, 0.25], ["I", "4a", 0, 0, 0], ["I", "4c", 0, 0.4313, 0.25], ["I", "8f", 0, 0.2682, 0.6203]], "relaxed_in": "r²SCAN+rVV10", "starting_structure": "a calculated one from the Alexandria database"}, "ground_state": {"method": "r²SCAN+rVV10", "program": "dft", "energy_above_hull_meV_per_atom": 15, "magnetic_order": "none"}, "notes_on_the_results": {"notes": ["By Löwdin's projections, I1's p orbital along the axis of Vzz holds 1.91 electrons, and the two across it 1.91 each on average; I2's p orbital along the axis of Vzz holds 1.76 electrons, and the two across it 1.87 each on average; I3's p orbital along the axis of Vzz holds 1.81 electrons, and the two across it 1.88 each on average. These counts move charge from anions to cations, so they compare only between sites with like neighbours, and to about 0.03 electron. In our tests an imbalance of under 0.2 electron followed the gradient poorly."]}, "run_times": {"this_property": ["r²SCAN+rVV10 single point with electric field gradients (16 atoms, 80 k-points): 24 s on 16 vCPUs (Intel Xeon).", "r²SCAN+rVV10 single point (16 atoms, 80 k-points): 30 s on 16 vCPUs (Intel Xeon).", "Together these used 14 vCPU-minutes."]}}